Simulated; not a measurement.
{"formula": "Co2B", "space_group": "I4/mcm", "property": "core-level shift in X-ray photoemission", "of": {"line": "Co 2p", "reference": "CoTe₂, in space group 164"}, "method": {"name": "r²SCAN without spin–orbit coupling, with a core electron lifted to the Fermi level on one atom in a supercell of 48 atoms, and the valence electrons relaxed (ΔSCF). Our own script subtracts the reference crystal's result", "program": "VASP 6.6.1", "known_error": "Our only tests on magnets were ten lines of Fe, Co, Ni, NiO, Co₃Sn₂S₂, CuBi₂O₄ and VN (to which r²SCAN gives moments), of which divalent Cu's lay 1.5 eV below the measured one, and the others from 0.7 below to 0.4 above, while in ionic oxides without moments most lines were about 1 eV too high."}, "notes": ["A positive shift is a higher binding energy than the reference's. The initial-state part is from the level's depth in the ground state, and the screening part is positive where the hole is screened less well than in the reference. Satellites, vibrations and surfaces are left out.", "The level's depth is from the crystal's own cell, and the screening part from two runs of the supercell with the same settings, with the hole and without. There the hole's atom is a species of its own, and the others may have softer PAW files.", "The reference was calculated at its structure as relaxed in r²SCAN+rVV10.", "The remaining notes are on the crystal's structure and ground state.", "r²SCAN puts the magnetic metals Cr, Fe and Co too low in energy beside many of their compounds, so one that has been made can seem unstable, most of all where that element is among its competing phases.", "r²SCAN can give a metal moments that are too large, or that the real one lacks, and can choose the wrong order."], "caution": "Some of these results are doubtful; see the notes after them.", "structure": {"cell": {"a": 4.92, "c": 4.26}, "sites": [["Co", "8h", 0.1689, 0.6689, 0], ["B", "4a", 0, 0, 0.25]], "relaxed_in": "r²SCAN", "starting_structure": "a measured one from the Crystallography Open Database"}, "values": {"binding_energy_from_the_fermi_level_eV": 778.54, "binding_energy_shift_eV": 0.48, "initial_state_part_eV": 0.92, "screening_part_eV": -0.44, "counted_from": "the Fermi level", "reference_counted_from": "the Fermi level"}, "ground_state": {"method": "r²SCAN", "program": "our DFT code", "energy_above_hull_meV_per_atom": 9, "magnetic_order": "ferromagnetic"}, "notes_on_the_results": {"notes": ["The spins were started in the crystal's ferromagnetic order. The reference, CoTe₂, is calculated with no moments allowed, so any shift includes what the moments themselves do. The calculated moment on Co, if it is real, would split the line into a multiplet. That is left out, since the level is averaged over both spins, so a spectrum's tallest peak may lie elsewhere. The hole changes its atom's valence moment from 1.4 to 0.4 μB. A real line then has satellites, and this is the energy of its best screened part."]}, "run_times": {"this_property": ["VASP, r²SCAN ground state with its core levels, 2 runs: 1.9 min (6 atoms, 12×12×12 k-mesh, spin-polarised) and 1.9 min (3 atoms, 3,600 k-points) on 16 vCPUs (AMD EPYC).", "VASP, r²SCAN ΔSCF core-level binding energy from a ground state and a core-hole run, 2 runs: 18 min (54 atoms, 25 k-points) and 29 min (48 atoms, 4×4×4 k-mesh, spin-polarised) on 16 vCPUs (AMD EPYC).", "Together these used 14 vCPU-hours.", "Its runs, timed or not, include those on its reference."]}}